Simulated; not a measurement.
{"formula": "CaMn4Al8", "space_group": "I4/mmm", "property": "magnetic moments under pressure", "method": {"name": "r²SCAN, from cells of slightly less and more volume with the shape and atoms relaxed, at 0 K", "program": "dft", "known_error": "In our tests of r²SCAN on three strongly magnetic metals, the net moment's fall with pressure was within 12% of the measured one in two of them, but three times too small in YFe₂, and in 29 crystals whose d ln m/d ln V was 1 or more, another meta-GGA found no magnetic order in half, and typically differed by a factor of two in the rest."}, "notes": ["The remaining notes are on the crystal's structure and ground state.", "r²SCAN can give a metal moments that are too large, or that the real one lacks, and can choose the wrong order."], "caution": "The crystal's structure or ground state is in some doubt; see the notes after the results.", "values": {"log_moment_slope_with_log_volume": 1.19, "hydrostatic_bulk_modulus_GPa": 81.1}, "structure": {"cell": {"a": 8.93, "c": 5.205}, "sites": [["Ca", "2a", 0, 0, 0], ["Mn", "8f", 0.25, 0.25, 0.25], ["Al", "8i", 0.3432, 0, 0], ["Al", "8j", 0.2719, 0.5, 0]], "relaxed_in": "r²SCAN", "starting_structure": "a calculated one from the Materials Project"}, "ground_state": {"method": "r²SCAN", "program": "dft", "energy_above_hull_meV_per_atom": 16, "magnetic_order": "antiferromagnetic"}, "notes_on_the_results": {"notes": ["With 2% less and more volume (steps of 0.02 in ln V), and the shape and atoms relaxed, in the same magnetic order, the pressure changes by +1.70 and −1.55 GPa, which is a bulk modulus of 81.1 GPa. Each 1% of volume changes a by 0.30% and c by 0.39%.", "The integral of the spin density's size, which is 1.10 μB per atom, changes by −2.42% when squeezed and by +2.33% when stretched, so d ln m/d ln V is 1.19.", "The remaining notes are on the crystal's structure and ground state.", "A non-collinear magnetic order, of which none was calculated, is likely to be lower.", "In its magnetic order, a distortion strains the crystal by up to 0.3% and shifts atoms by up to 0.05 Å, which is averaged out in the structure that is given."]}, "run_times": {"this_property": ["r²SCAN relaxation in a fixed cell, 7 runs (26 atoms, 243 k-points, spin-polarised): from 90 s (4 steps) to 2.4 min (5 steps) on 16 vCPUs (AMD EPYC), summing to 14 min."]}}